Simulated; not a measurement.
{"formula": "InSe", "space_group": "R3m", "property": "point defect", "of": {"defect": "F on Se's site", "site": ["Se", "3a", 0, 0, 0.2832]}, "method": {"name": "r²SCAN+rVV10 supercell at one k-point, searched from several starting structures in PBEsol, corrected for its size, and set against HSE06's band edges, with the energies of the states that are stable or nearly so from a larger supercell of 128 atoms", "program": "VASP 6.6.1, with our DFT code for the band edges and the permittivity, and pydefect 0.10.1 for the correction", "known_error": "Twenty donors' levels were 0.15 eV from measured ones on average, but the seven deeper than 0.1 eV were 0.4 off and the worst 1.4; formation energies were 0.5 eV off for Schottky and Frenkel pairs, nearly all in halides, and a like calculation of neutral oxygen vacancies was 0.8 eV off; those tests had no larger supercell."}, "notes": ["F₂ is taken as no richer than at 1000 K and 1 bar, and all else is at 0 K.", "Only the nearest neighbours are listed, so longer bonds may be left out. An element's sites are numbered in the order in which the structure lists them."], "caution": "The crystal's structure or ground state is in some doubt; see the notes after the results.", "structure": {"cell": {"a": 4.019, "c": 25.252}, "sites": [["In", "3a", 0, 0, 0], ["In", "3a", 0, 0, 0.1103], ["Se", "3a", 0, 0, 0.2832], ["Se", "3a", 0, 0, 0.4938]], "relaxed_in": "r²SCAN+rVV10", "starting_structure": "a calculated one from the Materials Project"}, "values": {"host_band_gap_eV": 1.15, "stable_charges": [1, -1], "further_charges_may_be_stable": true, "transition_levels": [{"charges": "+1/-1", "above_valence_band_eV": 0.83, "below_conduction_band_eV": 0.32}], "formation_energy_with_fermi_level_at_valence_band_top_eV": {"+1": 0.51, "0": 1.38, "-1": 2.16}, "formation_energy_with_fermi_level_in_mid_gap_eV": 1.08, "growth_for_these_energies": {"favours_the_defect": "most", "chemical_potentials_from_elements_at_0_K_eV": {"F": -3.78, "Se": -1.31}, "in_equilibrium_with": ["elemental In", "solid InF₂ from Alexandria"]}, "capture_of_a_carrier": {"charge_before": -1, "captures": "hole", "zero_phonon_line_eV": 0.78, "relaxation_energy_eV": 0.29, "mean_phonon_energy_meV": 15, "huang_rhys_factor": null, "classical_barrier_to_nonradiative_capture_eV": 0.2, "emission_peak_if_radiative_eV": 0.49, "emission_width_at_300_K_eV": 0.29}}, "ground_state": {"method": "r²SCAN+rVV10", "program": "our DFT code", "energy_above_hull_meV_per_atom": 0, "magnetic_order": "none"}, "notes_on_the_results": {"notes": ["Charges from +1 to −1 were calculated, in a supercell of 48 atoms whose images lie 11.9 Å apart. There, at one mean-value k-point, away from Γ, VASP relaxed 16 defect structures with PBEsol, and then, with r²SCAN+rVV10, the best at each charge that the defect held. A relaxation stops, often at its first step in the second functional, once it is predicted to gain under 4 meV more in the first or 8 meV in the second, and that gain is counted. One that runs out of steps may have up to 50 meV left. The size correction (after Kumagai and Oba) uses a static permittivity of 7.6 to 10.7 by axis. Each of two sites of Se had its own search through the charges. The numbers here are for the site Se1, on which the defect costs least in r²SCAN+rVV10, to within 0.05 eV, at a charge of −1.", "Aligned by the mean electrostatic potential, HSE06's valence-band top lies 0.18 eV below r²SCAN+rVV10's, and its conduction-band bottom 0.17 eV above r²SCAN+rVV10's, whose gap is 0.79 eV with the supercell's settings. Unless it is said below, a deep level stays put while those edges move, so its depth changes by that edge's shift.", "With r²SCAN+rVV10, VASP also relaxed the states that are stable or nearly so in a larger supercell, of 128 atoms whose images lie 16.1 Å apart, and corrected them likewise. That changed their energies by +0.05 eV at +1, −0.03 eV at 0 and +0.07 eV at −1. The results include those changes, while the structures, the relaxation that follows a capture and any other state's energy are the first cell's. Counting from the valence-band top, the first cell alone gave (+1/−1) at 0.82 eV.", "The level (+1/−1) takes more than one electron at once, but there the charge 0 lies 0.05 eV higher, so near that a negative U isn't shown.", "At a charge of +1, it has 3 In at 2.36 Å, where Se had 3 In at 2.64 Å, and lies 0.9 Å off the site. At a charge of −1, it has 2 In at 2.11 to 2.30 Å, where Se had 3 In at 2.64 Å, and lies 0.9 Å off the site.", "At a charge of −1 the defect can capture a hole from the valence-band top, which frees 0.78 eV. The atoms then move, by 10.1 amu^½ Å in mass-weighted distance, and give 0.29 eV to phonons, so the emission peaks at 0.49 eV. Of that relaxation, 0.05 eV is the correction for the cell's size, mostly for the ions' polarisation beyond it. The motion and its forces are only those within the cell. By the forces that set off that motion, the phonons' mean energy is 15 meV, and so the Huang–Rhys factor is 19. That makes the band 0.16 eV wide at half its height in the cold, and 0.29 eV at 300 K. The two states' parabolas cross 0.20 eV up, which is the classical barrier to capture without light. Any error in HSE06's gap passes into these energies. This capture is at the level (0/−1), 0.78 eV above the valence-band top and 0.37 eV below the conduction-band bottom. That isn't among the levels above, since the state at a charge of 0 misses being stable by 0.05 eV where it comes nearest. In that state, with one unpaired electron and 40% of the atoms' spin on two In, it has 3 In at 2.24 to 2.50 Å, where Se had 3 In at 2.64 Å, and lies 0.7 Å off the site. Stiff modes rule the phonons' mean energy, and far softer ones the atoms' motion, so that Huang–Rhys factor can't be trusted. In our tests in GaN, this method's emission peaks were 0.15 to 0.9 eV too low.", "The levels on the other site are only for information, and are from r²SCAN+rVV10's energies in the first supercell, counted from HSE06's valence-band top. On Se2 it costs as much in mid-gap, and has (+1/−1) at 0.80 eV.", "The remaining notes are on the crystal's structure and ground state.", "At its size, the gap in r²SCAN+rVV10 is typically 20 to 40% too narrow, by our tests, and can be under half the real one."]}, "run_times": {"this_property": ["Our DFT code, r²SCAN single point, 2 runs (4 atoms): 4 s (100 k-points) and 9 s (392 k-points) on 4 vCPUs (AMD EPYC).", "Our DFT code, r²SCAN single point with band energies, 3 runs (4 atoms): from 7 s (196 k-points, bands at 4 k-points) to 11 s (242 k-points, bands at 150 k-points) on 4 vCPUs (AMD EPYC), summing to 26 s.", "Our DFT code, HSE06 single point (4 atoms, 196 k-points): 27 s on 16 vCPUs (AMD EPYC).", "Our DFT code, r²SCAN DFPT Γ-point phonons, permittivity and Born charges with their ground state (4 atoms, 242 k-points, further k-points of its own for the field's response): 24 s on 16 vCPUs (AMD EPYC).", "pydefect, finite-size charge corrections, 17 runs: 2 to 3 s each on 4 vCPUs, summing to 39 s.", "Its runs, timed or not, include those on the perfect crystal, and any on an element, but not those behind its hull of competing phases."]}}